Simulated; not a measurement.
{"formula": "La12Co5Sn", "space_group": "Immm", "property": "relaxed structure and formation energy", "method": {"name": "r²SCAN", "program": "dft", "known_error": "On magnetic metals in our tests, it missed measured formation enthalpies by 0.08 eV per atom and volumes by 2% on average. Its competing phases and elements may have used any of our builds. Put on one zero, their energies agreed within 0.13 meV per atom in nine of ten, but about one magnetic run in fifty ended in another state."}, "notes": ["A learned potential took the relaxation's first steps, and DFT finished it. No distortion of lower symmetry was looked for, except any that an order of spins or orbitals brings, so the crystal may be unstable against one.", "The values with spin–orbit coupling rest on a further run, with no atom moved and the spins started along c. All the others leave it out.", "The hull is built from a list of measured and predicted phases of these elements, in the same method. Most of those were relaxed by a learned potential and then loosely by DFT, which in a few left the potential's cell as it was.", "In our tests the cohesive energies of 22 transition metals missed by 0.4 eV per atom on average, and a compound carries its elements' errors in proportion.", "The states at the Fermi level are averaged over about 0.1 eV.", "A label such as La1 counts that element's sites, in the structure's order.", "The formation energy is relative to double hcp La, ferromagnetic fcc Co (lower in r²SCAN than its usual form) and grey Sn.", "r²SCAN puts the magnetic metals Cr, Fe and Co too low in energy beside many of their compounds, so one that has been made can seem unstable, most of all where that element is among its competing phases. In our tests, the formation energies of CoSb, Co₂P, Zr₂Co, HfCo₂, FeGe, FeSi and Cr₃Si lay about 0.1 to 0.2 eV per atom above measured ones, but those of Pt's alloys with Cr or Fe (CrPt₃, FePt, FePt₃ and Fe₃Pt) lay about as far below. r²SCAN puts grey tin, the reference for Sn, about 0.1 eV per atom too far below white tin, the metal (against the real difference in Mehl et al., arXiv:2010.07168). So a metal's formation energy can be about 0.1 eV too high for each Sn atom, as our fit to measured intermetallics also finds, with a wide scatter. That changes its energy above the hull only where elemental Sn is a competing phase.", "r²SCAN can give a metal moments that are too large, or that the real one lacks, and can choose the wrong order."], "caution": "Some of these results are doubtful; see the notes after them.", "structure": {"cell": {"a": 9.631, "b": 10.085, "c": 10.452}, "sites": [["La", "8l", 0, 0.1907, 0.2103], ["La", "8m", 0.3177, 0, 0.3306], ["La", "8n", 0.3046, 0.1723, 0], ["Co", "2a", 0, 0, 0], ["Co", "4g", 0, 0.3099, 0], ["Co", "4j", 0.5, 0, 0.1452], ["Sn", "2c", 0.5, 0.5, 0]], "relaxed_in": "r²SCAN", "before_relaxation": {"source": "a calculated one from the Alexandria database", "space_group": "Immm", "cell": {"a": 9.785, "b": 10.046, "c": 10.359}, "sites": [["La", "8l", 0, 0.184, 0.1936], ["La", "8m", 0.3144, 0, 0.3289], ["La", "8n", 0.3123, 0.1776, 0], ["Co", "2a", 0, 0, 0], ["Co", "4g", 0, 0.3577, 0], ["Co", "4j", 0.5, 0, 0.1318], ["Sn", "2c", 0.5, 0.5, 0]]}}, "values": {"formation_energy_eV_per_atom": -0.135, "energy_above_hull_meV_per_atom": 42, "cohesive_energy_eV_per_atom": 4.25, "band_gap_eV": 0.0, "states_at_fermi_level_per_eV_per_atom": 0.67, "unenhanced_sommerfeld_coefficient_mJ_per_K2_per_mol_of_atoms": 1.58, "density_g_per_cm3": 6.81, "volume_Å3_per_atom": 28.2, "magnetic_order": "antiferromagnetic", "kind_of_order_is_decided_in_this_method": true, "net_moment_μB_per_formula_unit": 0.0, "formation_energy_with_spin_orbit_eV_per_atom": -0.136, "band_gap_with_spin_orbit_eV": 0.0, "states_at_fermi_level_with_spin_orbit_per_eV_per_atom": 0.67, "dimensions_of_bonding": 3, "is_polar": false, "nearest_neighbours_Å": {"La–Co": 2.51, "La–Sn": 3.54}, "neighbours": {"La1": "2 Co at 2.51 and 2.92 Å (70° apart), 1 Sn at 3.59 Å and 9 La at 3.61 to 3.85 Å [1 more Co at 3.47 Å]", "La2": "3 Co (1 at 2.61 and 2 at 3.15 Å), 10 La at 3.51 to 3.93 Å and 1 Sn at 3.54 Å", "La3": "4 Co (2 at 2.98, 1 at 3.25 and 1 at 3.41 Å), 10 La at 3.48 to 3.93 Å and 1 Sn at 3.80 Å", "Co1": "8 La (4 at 2.92 and 4 at 3.41 Å) and 2 Co at 3.13 Å", "Co2": "8 La (2 at 2.51, 4 at 3.15 and 2 at 3.25 Å, the nearest two 123° apart) and 1 Co at 3.13 Å", "Co3": "6 La (2 at 2.61 and 4 at 2.98 Å, the nearest two 84° apart) and 1 Co at 3.03 Å", "Sn": "12 La (4 at 3.54, 4 at 3.59 and 4 at 3.80 Å) [icosahedron]"}, "lowest_mixture_of_other_formulas": [{"formula": "La4Co", "space_group": "I4_1/amd", "share_of_atoms": 0.463, "formation_energy_eV_per_atom": -0.05, "structure_is_from": "Alexandria"}, {"formula": "LaCo", "space_group": "P6_3/mmc", "share_of_atoms": 0.315, "formation_energy_eV_per_atom": -0.07, "structure_is_from": "our own calculations"}, {"formula": "La5CoSn2", "space_group": "Pbam", "share_of_atoms": 0.222, "formation_energy_eV_per_atom": -0.593, "structure_is_by_analogy": true}], "energy_above_that_mixture_meV_per_atom": 42}, "notes_on_the_results": {"notes": ["The crystal's relaxation moved far from the starting structure.", "Another structure of this formula, one built by analogy with a form of Dy₁₂Co₅Sn, in space group Immm too but with its atoms arranged differently, lies 9 meV per atom above the crystal."]}, "run_times": {"relaxation_and_ground_state": ["The learned potential PET-OMat, first guess at the structure, which DFT may not use (18 atoms): 11 s on 4 vCPUs (AMD EPYC).", "r²SCAN single point, 2 runs (18 atoms): 26 s (72 k-points, light settings) and 1.8 min (3×3×3 k-mesh, spin-polarised) on 4 vCPUs (AMD EPYC).", "r²SCAN single point, 27 runs (spin-polarised): from 17 s (18 atoms, 72 k-points, light settings) to 2.6 min (72 atoms, 16 k-points, light settings) on 16 vCPUs, summing to 20 min.", "r²SCAN relaxation, 2 runs (spin-polarised): 1.8 min (36 atoms, 54 k-points, 6 steps) and 5.0 min (18 atoms, 96 k-points, 17 steps) on 16 vCPUs (AMD EPYC).", "r²SCAN single point with band energies (36 atoms, 96 k-points, bands at 84 k-points, spin-polarised): 4.5 min on 16 vCPUs (AMD EPYC).", "r²SCAN single point with density of states (36 atoms, 3×3×3 k-mesh, 6×6×6 k-mesh for the density of states, spin-polarised): 2.1 min on 16 vCPUs (AMD EPYC).", "r²SCAN+SOC single point with density of states (36 atoms, 3×3×3 k-mesh, 6×6×6 k-mesh for the density of states): 8.4 min on 16 vCPUs (AMD EPYC).", "Together these used 11 vCPU-hours."]}}